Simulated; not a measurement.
{"property": "core-level binding energies and their shifts (XPS)", "surface": "bare Si(100), with buckled dimers (p(2×2))", "species": "SiH3(NMe2) ((dimethylamino)silane), adsorbed whole. Its N is bonded to 1 Si of the surface.", "structure_from": "r²SCAN+rVV10 in our DFT code relaxed it, after a search with a learned potential. It's the lowest structure found in which the adsorbate stays whole, but the search also met a lower product of a reaction. In that functional it lies at -1.80 eV from the clean slab and the free adsorbate.", "series": ["Core levels after adsorption of the dimethylaminosilanes on bare Si(100), with buckled dimers (p(2×2)), changing the number of amino groups", "Core levels after adsorption of the monoaminosilanes on bare Si(100), with buckled dimers (p(2×2)), changing the amino group", "Core levels after adsorption of SiH3(NMe2) on the bare (100) faces of group IV, changing the crystal", "Core levels after adsorption of SiH3(NMe2) on Si(100), changing how the surface is ended"], "slab": "The slab was cut from the bulk crystal, with 7 atomic layers and an H-capped back. The lowest 2 layers and their H are held. Here its cell has 57 Si, 25 H, 2 C and N in all, on 1.18 nm², which makes 0.85 of the added species per nm². The p(2×2) buckling stands in for the real face's closely related c(4×2).", "definition": "A binding energy is the energy that takes one electron out of that atom's core shell, with the other electrons relaxed and the nuclei held, as in the main line of an X-ray photoelectron spectrum (XPS). It counts from the clean face's vacuum level, with the substrate's own lines held where they are on the clean face, as spectra are aligned in practice. A measured spectrum counts from the sample's Fermi level, and so lies several eV lower, so it's the distances between the lines here, the substrate's included, that compare with one. A shift is this line less the other, so that a positive one is a higher binding energy. Its initial-state part is the change in the depth of the shell's Kohn–Sham level without a hole, and its final-state part is the rest, which is negative where the hole is better screened. Satellites, multiplets and vibrations are left out.", "method": "Plane-wave PAW DFT in VASP 6.6.1, in r²SCAN, HSE06 and PBEsol, all on that one structure, with a cutoff of 450 eV, real-space projectors, Gaussian smearing of 0.05 eV, a shifted 2×2 mesh, and the Coulomb kernel cut off across the vacuum. The PAW files are Si_GW, H, C and N_GW. Each energy is the difference of two self-consistent total energies, with and without the hole (ΔSCF). The hole is spherical and has no spin, and the rest of the core is frozen. The runs have no spin. The electron leaves the slab. Our own classical correction turns the thin slab, with a hole in every cell, into a thick solid with one hole. It treats the hole as a charge in a layered dielectric (after Komsa and Pasquarello, Phys. Rev. Lett. 110, 095505, 2013), whose permittivity is the slab's own answer to a field in r²SCAN. With a hole the bands' fillings are held, with few or no empty bands, so VASP's warnings of too few bands and of their order are expected. The energy is minimised until a step gains under 3 meV, or for at most 16 steps (twice, if those still gain over 30), in PBEsol from the ground state's orbitals, and then in each other functional from the last one's. That aims at the state which grows out of the ground state, though where the hole pulls an empty level down, electrons can drift into it. HSE06 took one point of that mesh, plus r²SCAN's change from there to the whole mesh. Charges are Bader's, from critic2, and count the hole's own. They're only a rough guide to a shift, since a hole makes its atom's basin swell, and the border between two atoms of one element moves easily. So a species' gain of Bader electrons overstates what the hole draws from the slab, most of all where its atom is bonded to the surface. A bond here is a distance within about 0.4 Å of the sum of two covalent radii.", "scale": "The calculation gives only differences, so each functional is made to match one measured line of each element, which no shift depends on: Si 2p3/2 at 107.1 eV in SiH4 gas (our estimate from the 107.3 eV that Ozaki et al., 2016 give for Si 2p, which we take for the doublet's centre); N 1s at 405.52 eV in NH3 gas (as given by Jana and Herbert, 2023); C 1s at 290.84 eV in CH4 gas (as given by Wang and Chong, 2025).", "known_errors": "Our lab check was on bare and ended faces of Si, Ge, diamond and SiC, small organic molecules on Si and Ge, and bare III–V faces. r²SCAN missed 31 measured shifts between two lines of one element in one sample by 0.12 eV on average, or 25% of their mean size (HSE06 by 0.12 eV and PBEsol by 0.14 eV), and by 0.6 at most, and had the right sign in 24 of the 25 of 0.2 eV or more. It missed 6 distances between lines of unlike elements by 0.17 eV on average, or 0.06% (HSE06 by 0.16 eV and PBEsol by 0.24 eV), and by 0.3 at most. In a change of those from one species or surface to another it missed by 0.23 eV, or 25% of the changes' mean size. That met our own marks. It had no case like this one, with such a species on this sort of substrate, so these values' errors may be larger. On the molecules by which we chose the PAW files, r²SCAN's shifts differed on average from those of all-electron PySCF, whose whole core relaxes, by 0.18 eV for Si (7%; 6 molecules; 0.11 eV in the final-state part alone), 0.04 eV for N (1%; 8 molecules; 0.02 eV in the final-state part alone) and 0.05 eV for C (1%; 10 molecules; 0.03 eV in the final-state part alone). In tests on a few insulators and semiconductors, a line moved by 0.03 eV on average and 0.16 at most with the holes twice as far apart, at the same coverage (21 holes, in PBEsol); by 0.03 eV on average and 0.10 at most with a thicker slab (9 holes, in PBEsol); by 0.01 eV on average and 0.08 at most with a finer k-mesh (15 holes, in PBEsol); by 0.03 eV on average and 0.13 at most with a cutoff of 600 eV and exact projectors (9 holes, in r²SCAN). No shift of a surface species from a free molecule was checked against measurements, and such a one also has the error of the face's vacuum level. The lines are for this coverage, and include the field of the species in the other cells. In three PBEsol tests outside metals, a quarter of the coverage moved a line by 0.14 to 0.37 eV, or 14 to 27% of the species' change to the vacuum level. A line also depends on its structure: bonds 0.02 Å shorter moved one molecule's Hf 4f by 0.22 eV.", "substrate": {"about": "Its own lines are of a hole on one atom near the clean slab's middle, which is only 4 Å under its outermost atoms, moved by their initial-state shifts to the mean of that element's atoms there.", "binding_energy_eV": {"Si 2p3/2": {"r²SCAN": 104.24, "HSE06": 104.29, "PBEsol": 104.34}}, "standard_deviation_of_those_atoms'_levels_in_r²SCAN_eV": {"Si": 0.17}, "electronic_permittivity_in_the_slab's_middle_in_r²SCAN": 12.7, "change_of_the_vacuum_level_from_the_clean_face's_in_r²SCAN_eV": -1.02}, "lines": [{"line": "Si 2p3/2", "atom": "Si1", "which_is": "Si in SiH3(NMe2), bonded to 3 H and N", "atoms_like_it_with_itself": 1, "bond_lengths_ang": {"H": [1.48, 1.48, 1.48], "N": [1.88]}, "height_over_the_clean_face's_outermost_heavy_atom_ang": 1.3, "binding_energy_eV": {"r²SCAN": 106.25, "HSE06": 106.32, "PBEsol": 106.1}, "shifts": [{"from": "the substrate's own line", "eV": {"r²SCAN": 2.01, "HSE06": 2.03, "PBEsol": 1.76}, "initial-state_part_in_r²SCAN_eV": 0.95, "final-state_part_in_r²SCAN_eV": 1.06}, {"from": "free SiH3(NMe2)'s Si bonded to 3 H and N", "eV": {"r²SCAN": -0.46, "HSE06": -0.4, "PBEsol": -0.58}, "initial-state_part_in_r²SCAN_eV": 1.87, "final-state_part_in_r²SCAN_eV": -2.33}], "in_r²SCAN": {"bader_charge_without_and_with_the_hole_e": [2.6, 1.77], "species'_gain_of_bader_electrons_with_the_hole": 0.44, "correction_for_the_hole's_images_already_included_eV": 2.58}}, {"line": "N 1s", "atom": "N2", "which_is": "N in SiH3(NMe2), bonded to 2 C and Si, and to Si of the surface", "atoms_like_it_with_itself": 1, "bond_lengths_ang": {"C": [1.49, 1.49], "Si": [1.88], "surface Si": [1.94]}, "height_over_the_clean_face's_outermost_heavy_atom_ang": 1.5, "binding_energy_eV": {"r²SCAN": 405.13, "HSE06": 405.17, "PBEsol": 405.17}, "shifts": [{"from": "free SiH3(NMe2)'s N bonded to 2 C and Si", "eV": {"r²SCAN": 0.79, "HSE06": 0.81, "PBEsol": 0.66}, "initial-state_part_in_r²SCAN_eV": 3.17, "final-state_part_in_r²SCAN_eV": -2.38}], "in_r²SCAN": {"bader_charge_without_and_with_the_hole_e": [-1.61, -1.41], "species'_gain_of_bader_electrons_with_the_hole": 0.3, "correction_for_the_hole's_images_already_included_eV": 2.65}}, {"line": "C 1s", "atom": "C3", "which_is": "C in SiH3(NMe2), bonded to 3 H and N", "atoms_like_it_with_itself": 2, "bond_lengths_ang": {"H": [1.09, 1.09, 1.09], "N": [1.49]}, "height_over_the_clean_face's_outermost_heavy_atom_ang": 2.3, "binding_energy_eV": {"r²SCAN": 290.99, "HSE06": 290.99, "PBEsol": 290.88}, "shifts": [{"from": "free SiH3(NMe2)'s C bonded to 3 H and N", "eV": {"r²SCAN": -0.56, "HSE06": -0.56, "PBEsol": -0.65}, "initial-state_part_in_r²SCAN_eV": 1.51, "final-state_part_in_r²SCAN_eV": -2.07}], "in_r²SCAN": {"bader_charge_without_and_with_the_hole_e": [0.28, -0.81], "species'_gain_of_bader_electrons_with_the_hole": 0.26, "correction_for_the_hole's_images_already_included_eV": 2.76}}, {"line": "Si 2p3/2", "atom": "Si4", "which_is": "surface Si bonded to 3 Si, and to N of the species", "atoms_like_it_with_itself": 1, "bond_lengths_ang": {"Si": [2.38, 2.38, 2.43], "species N": [1.94]}, "height_over_the_clean_face's_outermost_heavy_atom_ang": -0.3, "binding_energy_eV": {"r²SCAN": 104.97, "HSE06": 105.04, "PBEsol": 105.01}, "shifts": [{"from": "the substrate's own line", "eV": {"r²SCAN": 0.72, "HSE06": 0.74, "PBEsol": 0.67}, "initial-state_part_in_r²SCAN_eV": 0.62, "final-state_part_in_r²SCAN_eV": 0.1}], "in_r²SCAN": {"bader_charge_without_and_with_the_hole_e": [0.35, -0.53], "correction_for_the_hole's_images_already_included_eV": 2.37}}], "agreement_of_the_functionals": {"shifts_whose_sign_they_agree_on": 5, "shifts_whose_sign_they_disagree_on": 0, "their_mean_span": "0.15 eV, or 17% of the shifts' mean size"}, "clean_face's_top_atoms'_binding_energies_in_r²SCAN_eV": ["Si bonded to 3 Si, 0.0 Å deep: 103.74", "Si bonded to 4 Si, 1.5 Å deep: 104.27", "Si bonded to 3 Si, 0.7 Å deep: 104.46"], "structure": {"about": "In Å, with z along the outward normal. The atoms with lines are numbered, and the rest of the species and the slab's nearest atoms follow.", "cell_ang": [[10.872, 0.0, 0.0], [0.0, 10.872, 0.0], [0.0, 0.0, 23.0]], "atoms": ["Si1 0.00 0.00 0.00", "N2 1.32 -1.32 0.20", "C3 0.78 -2.47 0.97", "Si4 1.87 -1.86 -1.58", "H -1.01 -0.82 -0.70", "H 0.81 1.00 -0.72", "H -0.32 0.34 1.40", "C 2.48 -0.76 0.96", "H 3.27 -1.51 1.01", "H 2.15 -0.52 1.98", "H 2.86 0.13 0.48", "H 1.54 -3.25 1.03", "H 0.52 -2.14 1.98", "H -0.10 -2.87 0.48", "Si 2.74 0.03 -2.75", "Si -0.02 -2.74 -2.75", "Si 3.57 -3.56 -1.24", "Si 4.45 1.03 -1.41", "Si -1.02 -4.45 -1.41", "Si -1.90 1.91 -1.34", "Si -0.25 2.82 -2.80", "Si -2.81 0.25 -2.80", "Si 1.28 1.44 -4.01", "Si -1.43 -1.27 -4.01", "Si 1.27 -3.96 -4.27", "Si 3.97 -1.26 -4.27", "Si 2.64 -5.17 -2.74", "Si 5.17 -2.63 -2.74"]}, "run_times": ["the ground state of a slab in VASP, in PBEsol and then r²SCAN, with its answer to a field (85 atoms): 497 s on 16 vCPUs (AMD EPYC).", "the ground state of a slab in VASP, in PBEsol and then r²SCAN and then HSE06 (85 atoms): 478 s on 16 vCPUs (AMD EPYC).", "a core hole of a slab in VASP, in PBEsol and then r²SCAN, 4 runs (85 atoms): 228 to 277 s each on 16 vCPUs (AMD EPYC).", "a core hole of a slab in VASP, in PBEsol and then r²SCAN and then HSE06, 4 runs (85 atoms): 350 to 390 s each on 16 vCPUs (AMD EPYC)."]}